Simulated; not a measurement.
{"formula": "YCuPH", "space_group": "P4/nmm", "property": "band gap", "method": {"name": "HSE06, without phonons or spin–orbit coupling", "program": "dft", "known_error": "In our tests HSE06 closed several narrow gaps, of up to 0.3 eV, and an optical one of 0.75 eV. A zero can also be false where the real crystal has a lower symmetry."}, "caution": "The crystal's structure or ground state is in some doubt; see the notes after the results.", "structure": {"origin_choice": 2, "cell": {"a": 3.752, "c": 7.852}, "sites": [["Y", "2c", 0.25, 0.25, 0.3271], ["Cu", "2a", 0.75, 0.25, 0], ["P", "2c", 0.25, 0.25, 0.8111], ["H", "2b", 0.75, 0.25, 0.5]], "relaxed_in": "r²SCAN", "starting_structure": "a calculated one from the Alexandria database"}, "values": {"band_gap_eV": 0.0}, "ground_state": {"method": "r²SCAN", "program": "dft", "energy_above_hull_meV_per_atom": 0, "band_gap_eV": 0.0, "magnetic_order": "none"}, "notes_on_the_results": {"notes": ["The valence and conduction bands overlap, by at least 0.07 eV.", "The remaining notes are on the crystal's structure and ground state.", "The ground state's bands, in r²SCAN, touch or overlap only slightly, and that functional can close a real gap."]}, "run_times": {"this_property": ["HSE06 single point with band energies (8 atoms, 128 k-points, bands at 4 k-points): 18 s on 16 vCPUs (Intel Xeon).", "HSE06 single point (8 atoms, 128 k-points): 7 s on 16 vCPUs (AMD EPYC).", "Together these used 6.7 vCPU-minutes."]}}